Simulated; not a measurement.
{"formula": "La5Rh2O12", "space_group": "C2/m", "property": "electric field gradients and quadrupole couplings", "method": {"name": "r²SCAN", "program": "dft", "known_error": "In our tests on 74 crystals, none a known magnet or with a U, 83 quadrupole couplings lay typically 10% from the measured ones, but small ones can be far off, and in four salts with nearly degenerate d orbitals Fe's Mössbauer splittings were mostly 1.6 to 3 times too large."}, "notes": ["The gradients are for atoms at rest. Vzz is the tensor's principal value of largest size. A coupling is the size of eQVzz/h, for the isotope's tabulated quadrupole moment Q (Stone, IAEA, INDC(NDS)-0833, 2021). A site's number counts its element's sites in the structure's order.", "The gradients are those of the magnetic state, whose order, uneven filling of the orbitals or slight distortion can give a site a gradient or an asymmetry that the structure's symmetry forbids. Where it makes a site's atoms differ, the largest is given. An NQR line leaves out the hyperfine field of that order, which would split it.", "The remaining notes are on the crystal's structure and ground state.", "r²SCAN can choose the wrong magnetic order, or give one to a crystal that really has none."], "caution": "Some of these results are doubtful; see the notes after them.", "structure": {"cell": {"a": 12.885, "b": 6.112, "c": 7.705, "beta": 107.15}, "sites": [["La", "2a", 0, 0, 0], ["La", "4i", 0.3083, 0, 0.1437], ["La", "4i", 0.3067, 0, 0.6647], ["Rh", "4h", 0, 0.2453, 0.5], ["O", "4i", 0.0004, 0, 0.6668], ["O", "4i", 0.4989, 0, 0.6691], ["O", "8j", 0.1542, 0.2481, 0.0783], ["O", "8j", 0.1581, 0.2617, 0.5783]], "relaxed_in": "r²SCAN", "starting_structure": "a calculated one from the Alexandria database"}, "values": {"sites": {"La1": {"Vzz_1e21_V_per_m2": -21.2, "asymmetry": 0.41, "Vzz_axis": "at 39° to its shortest bond (to O)", "isotope": "139La", "quadrupole_coupling_size_MHz": 106, "highest_NQR_line_MHz": 22.2}, "La2": {"Vzz_1e21_V_per_m2": 2.08, "asymmetry": 0.17, "Vzz_axis": "at 56° to its shortest bond (to O)", "isotope": "139La", "quadrupole_coupling_size_MHz": 10.4, "highest_NQR_line_MHz": 2.21}, "La3": {"Vzz_1e21_V_per_m2": 4.81, "asymmetry": 0.23, "Vzz_axis": "along a (towards a neighbouring O)", "isotope": "139La", "quadrupole_coupling_size_MHz": 23.9, "highest_NQR_line_MHz": 5.1}, "Rh": {"Vzz_1e21_V_per_m2": -9.67, "asymmetry": 0.24}, "O1": {"Vzz_1e21_V_per_m2": -7.41, "asymmetry": 0.73, "isotope": "17O", "quadrupole_coupling_size_MHz": 4.59, "highest_NQR_line_MHz": 1.27}, "O2": {"Vzz_1e21_V_per_m2": 5.93, "asymmetry": 0.95, "isotope": "17O", "quadrupole_coupling_size_MHz": 3.67, "highest_NQR_line_MHz": 0.979}, "O3": {"Vzz_1e21_V_per_m2": -0.65, "asymmetry": 0.68, "isotope": "17O", "quadrupole_coupling_size_MHz": 0.403, "highest_NQR_line_MHz": 0.112}, "O4": {"Vzz_1e21_V_per_m2": 7.3, "asymmetry": 0.23, "isotope": "17O", "quadrupole_coupling_size_MHz": 4.52, "highest_NQR_line_MHz": 1.34}}}, "ground_state": {"method": "r²SCAN", "program": "dft", "energy_above_hull_meV_per_atom": 0, "magnetic_order": "antiferromagnetic"}, "notes_on_the_results": {"notes": ["Where the asymmetry is near 1, Vzz's sign and axis say little.", "The remaining notes are on the crystal's structure and ground state.", "Without a U, the gap in r²SCAN of a compound with moments on an open d shell can be several times too narrow.", "The ground state leaves out spin–orbit coupling, which is strong on Rh, and can change or remove the moments, and with them the order and any gap."]}, "run_times": {"this_property": ["r²SCAN single point with electric field gradients (38 atoms, 192 k-points, spin-polarised): 3.0 min on 16 vCPUs (AMD EPYC)."]}}